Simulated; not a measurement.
{"title": "Ga(C₂H₅)₂* → GaC₂H₅* + H* + C₂H₄(g), at two bonded surface atoms (Ga–H and Sb–Ga(C₂H₅)₂) on GaSb(110)", "sort": "β-hydride elimination", "process": "epitaxy on GaSb from the vapour, or its doping, pretreatment or contamination", "equation": "Ga(C₂H₅)₂* → GaC₂H₅* + H* + C₂H₄(g)", "surface": "GaSb(110): unreconstructed, and the face of cleavage rather than the usual one of growth. It is clean but for the reacting site. The site is two bonded surface atoms (Ga and Sb), of which the first bears H and the second Ga(C₂H₅)₂. In the equation, * marks a group on the surface.", "series": [{"series": "β-hydride elimination, as the crystal changes (reaction: Ga(C₂H₅)₂* → GaC₂H₅* + H* + C₂H₄(g); face: (110); cover of the other sites: none; site: two bonded surface atoms; group's atom: the anion; other atom's group: H)", "what_changes": "the crystal", "here": "GaSb, at two bonded surface atoms (Ga–H and Sb–Ga(C₂H₅)₂)"}], "method": {"slab": "The slab has 5 atomic layers, and was built at the bulk's r²SCAN+rVV10 lattice constants. Its lowest layer is held, as is the underside's ending of H. The top's reconstruction and cover were chosen, and weren't tested against others. For this record DFT relaxed all but the 24 held atoms of the slab's 88 (Ga₃₁Sb₃₀C₄H₂₃), in a periodic cell of 12.95 by 12.21 Å at 90° (1.58 nm²) that is 27.5 Å high.", "dft": "Plane-wave PAW DFT in our DFT code, with a cutoff of 510 eV (around which the plane waves fade out), a 2×2 mesh of k-points shifted from Γ by 0.5 and 0.5 of a step, Gaussian smearing of 0.02 eV and a dipole correction. Each gas is one molecule in a box, at the same cutoff. Structures were converged on r²SCAN+rVV10's own forces, to 0.03 eV/Å unless a doubt says otherwise, by our optimiser, in which a learned potential only chooses the next point. Each energy is then a single point with a search for lower electronic states, magnetic ones included. The values in HSE06-D3(BJ), rev-vdW-DF2, RPBE and ωB97M-V are such single points on r²SCAN+rVV10's structures, and not those methods' own minima or saddles. RPBE has no dispersion term, so can put a state that dispersion binds, as it does a large adsorbed molecule, far too high.", "search": "Paths were searched with the potential PET-MAD (PET-MAD-S 1.6, learned from r²SCAN without spin), with D3(BJ) added. From 6 choices of reacting atoms it relaxed 112 poses with the bonds half made, tried to climb from 16 of them to saddles, and drove the bonds from 10 other starts, and found 7 paths, repeats included. The choices were of these sorts: the group's β H atom goes to a surface Ga atom that is bonded to its site; the group's β H atom goes to a surface Ga atom that is three or more bonds from its site. 2 of the lowest paths were then tried in DFT. The record gives one that runs downhill from the gas if there is one, and otherwise the lowest, preferring those without side reactions. Each saddle has a negative curvature in DFT, and was followed down on both sides. A lower path, or another reaction altogether, may exist.", "zero_point_terms": "They are harmonic, from the vibrations of 16 atoms at and around the reacting bonds, with all the others held. Each is for r²SCAN+rVV10's own states, and needn't suit a method whose value is between others.", "warnings": "The optimiser's points go through the program's interface for dynamics, which can warn of a trajectory's energy whenever the search jumps to an unrelated structure. A real change of electronic state at a given structure shows against its single point, and is then listed as a doubt."}, "known_errors": ["Too few measurements were found to check this sort of step. Against 2 barriers to ethylene's leaving from ethyl groups on Si(001), with and without Ge, with zero-point terms added and the lowest of our mechanisms for each, r²SCAN+rVV10 was off by 0.06 eV on average (3% of their mean size), and too high in 1. On the same structures the error was 0.17 eV (9%) in HSE06-D3(BJ), 0.16 eV (8%) in rev-vdW-DF2, 0.59 eV (31%) in RPBE. Both references rest on desorption peaks with an assumed prefactor, and are uncertain by about 15%.", "In 94 random steps of this kind, a second search with two to four times the tries found a path more than 0.1 eV lower, or one with no barrier, in 6, where barriers averaged 1.0 eV. Six slower ones hadn't ended, and neither search can find a mechanism that wasn't among its routes.", "On our structures, mostly of non-metals, VASP's single points repeated 133 of r²SCAN+rVV10's barriers to 0.008 eV on average (1% of their mean size), and 159 reaction energies to 0.012 eV (1%). A finer k-mesh moved such values by under 0.01 eV on average (under 1%), and by 0.17 eV at most.", "Energies are electronic ones, extrapolated to no smearing, with no zero-point, thermal or entropy terms and no spin–orbit coupling. They hold for this slab and coverage, and the slab's size wasn't varied for this case."], "reacting_bonds": {"site_and_mechanism": "the group's β H atom goes to a surface Ga atom that is three or more bonds from its site", "bonds_to_form": ["H85–Ga1"], "bonds_to_break": ["C83–H85"], "bonds_free_to_break_or_stay": ["Ga74–C83", "Ga74–C82"]}, "outcome": "One saddle was found on the path. The path's largest rise is from the surface before the step to the products apart.", "values": [{"quantity": "barrier", "definition": "The energy of the saddle less that of the surface before the step.", "eV": {"r²SCAN+rVV10": 1.35, "HSE06-D3(BJ)": 1.52, "rev-vdW-DF2": 1.29, "RPBE": 1.43, "ωB97M-V": 1.66}, "agreement": "The slab's 4 methods with dispersion span 0.37 eV, or 27% of r²SCAN+rVV10's value.", "zero_point_term_to_add_eV": {"r²SCAN+rVV10": -0.17}}, {"quantity": "reverse barrier", "definition": "The energy of the saddle less that of the path's end.", "eV": {"r²SCAN+rVV10": 0.49, "HSE06-D3(BJ)": 0.53, "rev-vdW-DF2": 0.49, "RPBE": 0.6, "ωB97M-V": 0.71}, "agreement": "The slab's 4 methods with dispersion span 0.22 eV, or 45% of r²SCAN+rVV10's value.", "zero_point_term_to_add_eV": {"r²SCAN+rVV10": -0.03}}, {"quantity": "largest rise", "definition": "Each method's own largest rise from one state to a later one, between the reactants and the products, among the states that it calculated. In r²SCAN+rVV10 it's from the surface before the step to the products apart.", "eV": {"r²SCAN+rVV10": 1.49, "HSE06-D3(BJ)": 1.64, "rev-vdW-DF2": 1.3, "RPBE": 1.43, "ωB97M-V": 1.66}, "agreement": "The slab's 4 methods with dispersion span 0.36 eV, or 24% of r²SCAN+rVV10's value.", "zero_point_term_to_add_eV": {"r²SCAN+rVV10": -0.21}}, {"quantity": "reaction energy"}, {"quantity": "reaction energy to the lowest product found"}, {"quantity": "reaction energy before anything leaves"}, {"quantity": "desorption energy of what leaves", "definition": "The energy of the products apart less that of the path's end. It includes the surface's relaxation afterwards, and no barrier to it was searched for.", "eV": {"r²SCAN+rVV10": 0.63, "HSE06-D3(BJ)": 0.65, "rev-vdW-DF2": 0.5, "RPBE": 0.0, "ωB97M-V": 0.63}, "agreement": "The slab's 4 methods with dispersion agree on the sign, and span 0.15 eV, or 24% of r²SCAN+rVV10's value.", "zero_point_term_to_add_eV": {"r²SCAN+rVV10": -0.07}}], "rate_constants": {"about": "log₁₀ of rates in s⁻¹ over one saddle at one site, by harmonic transition-state theory. Each takes its method's energies, and r²SCAN+rVV10's quantum vibrations of the atoms that the zero-point terms cover, with those under 50 cm⁻¹ raised to that. The spread is that of the methods with dispersion. It isn't the whole error, since tunnelling, other paths, anharmonic motion and the other atoms' entropy are left out. None is given where a barrier is too low for the theory, or from a molecule that the method binds by under 3kT. They haven't been checked against measurements, and aren't rates of growth or etching.", "tables": [{"of": "From the surface before the step over the saddle. The products lie above this saddle, so the whole step can be far slower.", "rates": [{"celsius": 400, "log10_per_second": {"r²SCAN+rVV10": 3.6, "HSE06-D3(BJ)": 2.3, "rev-vdW-DF2": 4.1, "RPBE": 3.0, "ωB97M-V": 1.3}, "spread_in_decades": 2.8}, {"celsius": 550, "log10_per_second": {"r²SCAN+rVV10": 5.3, "HSE06-D3(BJ)": 4.3, "rev-vdW-DF2": 5.7, "RPBE": 4.8, "ωB97M-V": 3.4}, "spread_in_decades": 2.3}, {"celsius": 700, "log10_per_second": {"r²SCAN+rVV10": 6.5, "HSE06-D3(BJ)": 5.6, "rev-vdW-DF2": 6.8, "RPBE": 6.1, "ωB97M-V": 4.9}, "spread_in_decades": 1.9}]}, {"of": "Backwards from the path's end over the saddle. The molecule can desorb instead, so this doesn't rank gases by how readily they react.", "rates": [{"celsius": 400, "log10_per_second": {"r²SCAN+rVV10": 8.6, "HSE06-D3(BJ)": 8.3, "rev-vdW-DF2": 8.6, "RPBE": null, "ωB97M-V": 7.0}, "spread_in_decades": 1.6}, {"celsius": 550, "log10_per_second": {"r²SCAN+rVV10": 9.3, "HSE06-D3(BJ)": 9.0, "rev-vdW-DF2": 9.3, "RPBE": null, "ωB97M-V": 7.9}, "spread_in_decades": 1.4}, {"celsius": 700, "log10_per_second": {"r²SCAN+rVV10": 9.7, "HSE06-D3(BJ)": 9.5, "rev-vdW-DF2": 9.7, "RPBE": null, "ωB97M-V": 8.6}, "spread_in_decades": 1.1}]}]}, "states": {"about": "All of these are r²SCAN+rVV10's, unless a key names another method. An atom's number is its place in the cell, and a bonded neighbour is any atom within about 1.3 times the sum of the covalent radii, which at a saddle can be a mere contact. Energies count from the surface before the step, with any arriving gas far away. An imaginary wavenumber is from DFT's curvature along a direction that the optimiser's model gave, so its size is a lower limit. Stiff vibrations are the harmonic ones above 1300 cm⁻¹, of the atoms around the reacting bonds alone. A slab's gap and edges are those of the whole thin slab at its k-points, surface states and underside included, so they aren't the material's own. Those points omit Γ, so they can overstate even the slab's gap, and serve only to compare states. Where a molecule has no bound empty level, its LUMO is a state of its box. The dipole is the whole cell's, and is positive where its positive end is on top.", "in_order": [{"state": "the surface before the step", "is": "a minimum", "energy_eV": 0.0, "lengths_Å": {"H85–Ga1": 2.72, "C83–H85": 1.1, "Ga74–C83": 2.91, "Ga74–C82": 1.97}, "bonded_neighbours_Å": {"Ga1": "Sb13 2.62, Sb10 2.63, Sb12 2.63", "Ga74": "C82 1.97, C75 1.97, Sb4 2.62", "C82": "H88 1.09, H87 1.09, C83 1.53, Ga74 1.97", "C83": "H84 1.09, H86 1.09, H85 1.10, C82 1.53", "H85": "C83 1.10"}, "bader_charges_e": {"Ga1": 0.34, "Ga74": 1.01, "C82": -0.35, "C83": 0.03, "H85": -0.04}, "gap_eV": {"r²SCAN+rVV10": 1.4, "HSE06-D3(BJ)": 1.75}, "band_edges_from_the_vacuum_eV": {"r²SCAN+rVV10": {"highest_filled": -4.7, "lowest_empty": -3.31}, "HSE06-D3(BJ)": {"highest_filled": -4.86, "lowest_empty": -3.11}}, "dipole_e_Å": 0.35}, {"state": "the path's start", "is": "a minimum", "energy_eV": -0.01, "lengths_Å": {"H85–Ga1": 2.72, "C83–H85": 1.1, "Ga74–C83": 2.91, "Ga74–C82": 1.97}}, {"state": "the saddle", "is": "a saddle", "energy_eV": 1.35, "lengths_Å": {"H85–Ga1": 2.0, "C83–H85": 1.67, "Ga74–C83": 2.39, "Ga74–C82": 2.11}, "angles_deg": {"C83–H85–Ga1": 133}, "imaginary_wavenumber_per_cm": 731, "bonded_neighbours_Å": {"Ga1": "Sb13 2.61, Sb10 2.64, Sb12 2.69", "Ga74": "H85 1.87, C75 1.97, C82 2.11, C83 2.39, Sb4 2.63", "C82": "H88 1.08, H87 1.08, C83 1.41, Ga74 2.11", "C83": "H86 1.08, H84 1.08, C82 1.41, Ga74 2.39", "H85": "Ga74 1.87"}, "bader_charges_e": {"Ga1": 0.38, "Ga74": 0.95, "C82": -0.26, "C83": -0.08, "H85": -0.33}, "gap_eV": {"r²SCAN+rVV10": 1.37, "HSE06-D3(BJ)": 1.73}, "dipole_e_Å": 0.48}, {"state": "the path's end", "is": "a minimum", "energy_eV": 0.86, "lengths_Å": {"H85–Ga1": 2.0, "C83–H85": 2.67, "Ga74–C83": 2.55, "Ga74–C82": 2.5}, "bonded_neighbours_Å": {"Ga1": "H85 2.00, Sb13 2.61, Sb10 2.64, Sb12 2.68", "Ga74": "H85 1.64, C75 1.97, C82 2.50, Sb4 2.64", "C82": "H88 1.08, H87 1.08, C83 1.34, Ga74 2.50", "C83": "H86 1.08, H84 1.08, C82 1.34", "H85": "Ga74 1.64, Ga1 2.00"}, "bader_charges_e": {"Ga1": 0.4, "Ga74": 0.96, "C82": -0.11, "C83": -0.08, "H85": -0.42}, "gap_eV": {"r²SCAN+rVV10": 1.37, "HSE06-D3(BJ)": 1.72}, "dipole_e_Å": 0.61, "other_bonds_since_the_reactants": "Ga74–H85 formed"}, {"state": "the surface after the step", "is": "a minimum", "lengths_Å": {"H85–Ga1": 1.98}, "stiff_vibrations_per_cm": [1422, 1481, 3008, 3053], "bonded_neighbours_Å": {"Ga1": "H85 1.98, Sb13 2.61, Sb10 2.65, Sb12 2.68", "Ga74": "H85 1.65, C75 1.96, Sb4 2.62", "H85": "Ga74 1.65, Ga1 1.98"}, "bader_charges_e": {"Ga1": 0.39, "Ga74": 0.91, "H85": -0.43}, "gap_eV": {"r²SCAN+rVV10": 1.34, "HSE06-D3(BJ)": 1.69}, "band_edges_from_the_vacuum_eV": {"r²SCAN+rVV10": {"highest_filled": -4.78, "lowest_empty": -3.44}, "HSE06-D3(BJ)": {"highest_filled": -4.93, "lowest_empty": -3.24}}, "dipole_e_Å": 0.3, "other_bonds_since_the_reactants": "Ga74–H85 formed"}, {"state": "the leaving gas", "is": "a molecule of C₂H₄", "stiff_vibrations_per_cm": [1386, 1471, 1683, 3121, 3138, 3196, 3226], "bonded_neighbours_Å": {"C82": "H88 1.08, H87 1.08, C83 1.32", "C83": "H84 1.08, H86 1.08, C82 1.32"}, "bader_charges_e": {"C82": -0.03, "C83": -0.03}, "homo_lumo_gap_eV": {"r²SCAN+rVV10": 6.24, "HSE06-D3(BJ)": 7.1}}]}, "structures": {"about": "Positions in Å of the reacting groups and the atoms that hold them, with the vacuum along +z. The slab is periodic in its plane, so two bonded atoms may be printed a cell apart. The minima and saddles are r²SCAN+rVV10's.", "the path's start": "Ga1 0.00 -0.56 15.52; Sb4 2.22 4.54 15.97; Sb10 2.17 -1.84 16.28; Sb12 -2.16 -1.84 16.26; Sb13 0.00 1.46 13.85; Ga74 2.10 2.72 17.85; C75 3.79 1.75 18.19; C82 0.45 2.40 18.87; C83 -0.34 1.20 18.33; H84 -1.24 1.01 18.91; H85 -0.67 1.39 17.30; H86 0.25 0.28 18.34; H87 0.74 2.21 19.91; H88 -0.17 3.29 18.86", "the saddle": "Ga1 0.19 -0.27 15.71; Sb4 2.09 4.42 15.93; Sb10 2.22 -1.85 16.26; Sb12 -2.02 -1.68 16.34; Sb13 0.00 1.45 13.76; Ga74 1.75 2.44 17.62; C75 3.21 1.37 18.41; C82 0.24 2.77 19.05; C83 -0.35 1.65 18.43; H84 -1.20 1.80 17.77; H85 0.52 1.15 17.09; H86 -0.25 0.66 18.86; H87 0.74 2.62 20.01; H88 -0.20 3.74 18.87", "the path's end": "Ga1 0.13 -0.28 15.69; Sb4 2.11 4.43 15.95; Sb10 2.20 -1.82 16.27; Sb12 -2.06 -1.68 16.34; Sb13 0.00 1.44 13.74; Ga74 1.71 2.30 17.46; C75 3.24 1.54 18.46; C82 0.58 3.51 19.33; C83 -0.13 2.38 19.22; H84 -1.05 2.35 18.64; H85 0.59 1.24 16.91; H86 0.17 1.46 19.72; H87 1.47 3.57 19.94; H88 0.24 4.43 18.87"}, "run_times": ["relaxations with the learned potential PET-MAD and D3(BJ) (88 atoms): 88 s on 8 vCPUs (AMD EPYC).", "search for the step's paths with the learned potential PET-MAD and D3(BJ) (88 atoms): 2,011 s on 16 vCPUs (Intel Xeon).", "r²SCAN+rVV10 relaxation in our DFT code, with the learned potential PET-MAD choosing the steps, 5 runs (82 to 88 atoms): 85 to 163 s each on 16 vCPUs (AMD EPYC).", "r²SCAN+rVV10 single point in our DFT code, with a search for lower electronic states, 8 runs (82 to 88 atoms): 217 to 395 s each on 16 vCPUs (AMD EPYC, AMD EPYC 9755, Intel Xeon, Intel Xeon 6975P-C).", "r²SCAN+rVV10 search for saddles and their ends in our DFT code, with the learned potential PET-MAD choosing the steps (88 atoms): 2,365 s on 16 vCPUs (Intel Xeon).", "search for the lowest product with the learned potential PET-MAD and D3(BJ) (88 atoms): 262 s on 16 vCPUs (Intel Xeon).", "r²SCAN+rVV10 relaxation of a molecule in our DFT code, with the learned potential PET-MAD choosing the steps (6 atoms): 22 s on 8 vCPUs (AMD EPYC).", "r²SCAN+rVV10 single point of a molecule in our DFT code, with a search for lower electronic states (6 atoms): 24 s on 8 vCPUs (AMD EPYC).", "rev-vdW-DF2 single point in our DFT code, with a search for lower electronic states, 2 runs (82 to 88 atoms): 161 to 194 s each on 16 vCPUs (AMD EPYC, Intel Xeon).", "RPBE single point in our DFT code, with a search for lower electronic states, 2 runs (82 to 88 atoms): 175 to 176 s each on 16 vCPUs (AMD EPYC, Intel Xeon).", "HSE06-D3(BJ) single point in our DFT code, with a search for lower electronic states, 2 runs (82 to 88 atoms): 29 to 32 s each on one H100.", "rev-vdW-DF2 single point of a molecule in our DFT code, with a search for lower electronic states (6 atoms): 18 s on 8 vCPUs (Intel Xeon).", "RPBE single point of a molecule in our DFT code, with a search for lower electronic states (6 atoms): 11 s on 8 vCPUs (Intel Xeon).", "HSE06-D3(BJ) single point of a molecule in our DFT code, with a search for lower electronic states (6 atoms): 12 s on 8 vCPUs (AMD EPYC).", "ωB97M-V single point of a molecule in our DFT code, with a search for lower electronic states (6 atoms): 114 s on 8 vCPUs (Intel Xeon).", "ωB97M-V single point in our DFT code, with a search for lower electronic states (88 atoms): 88 s on one H100.", "rev-vdW-DF2 single points on 3 structures in our DFT code, with a search for lower electronic states (88 atoms): 357 s on 16 vCPUs (AMD EPYC).", "RPBE single points on 3 structures in our DFT code, with a search for lower electronic states (88 atoms): 265 s on 16 vCPUs (AMD EPYC).", "HSE06-D3(BJ) single points on 3 structures in our DFT code, with a search for lower electronic states (88 atoms): 84 s on one H100.", "ωB97M-V single points on 3 structures in our DFT code, with a search for lower electronic states (88 atoms): 271 s on one H100.", "r²SCAN+rVV10 force constants by finite differences in our DFT code, 4 runs (82 to 88 atoms): 2,093 to 5,115 s each on 16 vCPUs (Intel Xeon).", "r²SCAN+rVV10 force constants by finite differences in our DFT code (6 atoms): 220 s on 8 vCPUs (Intel Xeon)."]}